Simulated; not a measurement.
{"formula": "Cu2CdSiSe3S", "space_group": "Cm", "property": "surface energy and band edges", "of": {"face": "(0 0 1)", "terminations": ["half a plane of Cu, with 2 Se at 1.35 Å beneath it as cut", "half a plane of Cu, with Se at 1.17 Å beneath it as cut"]}, "method": {"name": "r²SCAN on a slab, with HSE06 for the band edges that are marked so", "program": "dft", "known_error": "In our tests on ten faces, ionisation energies were on average 0.4 eV off in HSE06 and 0.8 in r²SCAN, and up to 1.1 and 1.7 too low (MgO), and seven faces' affinities 0.3 and 0.4 eV off on average, and up to 0.9 and 1.2; the surface energy is untested."}, "notes": ["The cut leaves half of one plane on each side, and a face that ends in a whole plane can have very different values.", "The cut breaks 9.4 Cu–Se (2.42 to 2.44 Å) and 3.1 Cu–S (2.27 Å) bonds per nm², for the two new faces together.", "The slab's two sides differ, so its energy and stress are their means, and any pair of numbers is in the order of the terminations.", "The slab is bare and stoichiometric. A learned potential (PET-OMat) chose its cut and starting positions, from which r²SCAN relaxed it, with its middle held. A reconstruction may have been missed.", "The remaining notes are on the crystal's structure and ground state.", "r²SCAN puts Cu's and Ag's filled d levels too high, so such a compound's gap is typically 0.6 to 1.1 eV too narrow, and can close."], "caution": "Some of these results are doubtful; see the notes after them.", "structure": {"cell": {"a": 7.996, "b": 8.022, "c": 6.658, "beta": 126.3}, "sites": [["Cu", "4b", 0, 0.2357, 0], ["Cd", "2a", 0.4883, 0, 0.4791], ["Si", "2a", 0.9994, 0, 0.4806], ["Se", "2a", 0.6423, 0, 0.2172], ["Se", "4b", 0.1274, 0.2235, 0.7484], ["S", "2a", 0.0897, 0, 0.2321]], "relaxed_in": "r²SCAN", "starting_structure": "a calculated one from the Open Quantum Materials Database", "slab": {"atoms": 32, "thickness_A": 21.5, "surface_cell": {"a": 5.66, "b": 5.66, "gamma": 90.2}}}, "values": {"mean_surface_energy_J_per_m2": 0.31, "ionisation_energy_eV": [4.78, 4.94], "electron_affinity_eV": [3.86, 4.02], "ionisation_energy_hse06_eV": [5.29, 5.5], "electron_affinity_hse06_eV": [3.61, 3.82], "mean_tensile_surface_stress_averaged_over_directions_N_per_m": 0.1, "outer_atoms_move_out_from_slab_middle_A": [{"Cu": -1.19}, {"Cu": -1.07}]}, "ground_state": {"method": "r²SCAN", "program": "dft", "energy_above_hull_meV_per_atom": 7, "magnetic_order": "none"}, "notes_on_the_results": {"notes": ["Relaxing moves Cu atoms by up to 1.2 Å, so the values are of a face that has rearranged, and may no longer end as it was cut."]}, "run_times": {"this_property": ["The learned potential PET-OMat, first guess at the structure, which DFT may not use (8 atoms): 12 s on 4 vCPUs (AMD EPYC).", "The learned potential PET-OMat, screening and relaxations of candidate slabs, 3 runs (at most 128 atoms): from 74 s (1 face) to 4.4 min (13 faces) on 16 vCPUs (AMD EPYC), summing to 7.2 min.", "r²SCAN single point, 12 runs: from 15 s (32 atoms, 6 k-points, cell with vacuum) to 12 min (96 atoms, 30 k-points, cell with vacuum) on 16 vCPUs (AMD EPYC), summing to 24 min.", "r²SCAN single point, 6 runs: from 32 s (8 atoms, 225 k-points) to 1.9 min (24 atoms, 25 k-points, cell with vacuum) on 4 vCPUs, summing to 5.1 min.", "r²SCAN relaxation in a fixed cell (24 atoms, 16 k-points, cell with vacuum, 5 steps): 93 s on 4 vCPUs (AMD EPYC).", "r²SCAN relaxation in a fixed cell, 5 runs (cell with vacuum): from 37 s (24 atoms, 16 k-points, 5 steps) to 1.8 min (48 atoms, 12 k-points, 6 steps) on 16 vCPUs (AMD EPYC), summing to 5.5 min.", "r²SCAN single point with band energies, 3 runs (cell with vacuum): from 93 s (32 atoms, 25 k-points, bands at 38 k-points) to 2.0 min (40 atoms, 25 k-points, bands at 20 k-points) on 16 vCPUs (AMD EPYC), summing to 5.5 min.", "r²SCAN single point with band energies, 2 runs (8 atoms, bands at 1 k-point): 15 s (100 k-points) and 18 s (5×5×5 k-mesh) on 4 vCPUs (AMD EPYC).", "HSE06 single point with band energies (8 atoms, 100 k-points, bands at 2 k-points): 49 s on 16 vCPUs (Intel Xeon).", "HSE06 single point, 3 runs (cell with vacuum): from 7.6 min (24 atoms, 9 k-points) to 10 min (32 atoms, 6 k-points) on 16 vCPUs (AMD EPYC), summing to 27 min.", "Together these used 19 vCPU-hours.", "These runs were for 4 cuts of its faces together."]}}